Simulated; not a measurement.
{"formula": "SrZr(PO4)2", "space_group": "P-1", "property": "refractive index and optical absorption", "method": {"name": "r²SCAN by independent particles, moved to HSE06's gap, without excitons, local fields, phonons or spin–orbit coupling", "program": "dft", "known_error": "In our tests on 54 crystals with direct gaps over 1.2 eV, it missed the refractive index measured below the gap by 3% on average, while Abbe numbers were about a quarter too high, and absorption near the edge was often only half the measured."}, "notes": ["The onsets share the error of HSE06's gap. In our tests on 19 crystals other than halides to which it gave over 6 eV, HSE06 missed the measured gap, mostly an edge of absorption, by 0.65 eV on average, and was usually too narrow.", "Coordinates of k are in the reciprocal axes of the conventional cell.", "The remaining notes are on the crystal's structure and ground state.", "The gap in r²SCAN is typically 20 to 30% too narrow, by our tests."], "values": {"refractive_index_at_long_wavelengths": 1.72, "electronic_permittivity": 2.94, "refractive_index_at_589_nm": 1.73, "refractive_index_at_589_nm_by_polarisation": {"at 32° from c": 1.72, "at 54° from a": 1.74, "at 36° from b": 1.75}, "birefringence_at_long_wavelengths": 0.032, "birefringence_at_589_nm": 0.033, "abbe_number": 56, "onset_of_direct_absorption_at_1_per_μm_eV": 6.21, "onset_above_band_gap_eV": 0.11, "onset_of_direct_absorption_at_10_per_μm_eV": 6.46, "direct_absorption_at_589_nm_per_μm": 0, "efficiency_of_an_ideal_solar_cell_0.5_μm_thick_by_direct_absorption_percent": 0.0}, "structure": {"cell": {"a": 5.142, "b": 7.754, "c": 7.908, "alpha": 92.61, "beta": 95.96, "gamma": 90.33}, "sites": [["Sr", "2i", 0.1982, 0.0239, 0.2702], ["Zr", "2i", 0.1611, 0.5267, 0.2225], ["P", "2i", 0.285, 0.2493, 0.8719], ["P", "2i", 0.2997, 0.7099, 0.6251], ["O", "2i", 0.0622, 0.686, 0.7286], ["O", "2i", 0.0882, 0.2575, 0.7089], ["O", "2i", 0.1922, 0.4175, 0.9663], ["O", "2i", 0.2389, 0.0872, 0.9607], ["O", "2i", 0.2695, 0.5802, 0.4733], ["O", "2i", 0.31, 0.8971, 0.5776], ["O", "2i", 0.4297, 0.7266, 0.168], ["O", "2i", 0.4513, 0.3333, 0.2596]], "relaxed_in": "r²SCAN", "starting_structure": "a calculated one from the Materials Project"}, "ground_state": {"method": "r²SCAN", "program": "dft", "energy_above_hull_meV_per_atom": 5, "magnetic_order": "none"}, "notes_on_the_results": {"notes": ["Every transition is moved up by 1.24 eV, which makes the least direct gap 6.16 eV, as in HSE06. The band gap in HSE06 is 6.10 eV, and without phonons nothing is absorbed between the two.", "The transition across r²SCAN's least direct gap, at a point near k = (0.02, 0.23, −0.07), is forbidden or nearly so: its Kane energy 2|p|²/m is under 0.01 eV. The first transition at that point whose mean Kane energy is 1 eV or more lies 2.02 eV higher.", "Some polarisation reaches 1 per μm at 6.19 eV, and at 6.39 eV all of them do, a spread of 0.20 eV.", "Up to 13 eV, the mean ε₂, smoothed, has peaks of 1.7 at 6.9 eV, 2.3 at 8.8 eV and 3.5 at 11.0 eV."]}, "run_times": {"this_property": ["HSE06 single point with band energies (24 atoms, 16 k-points, bands at 2 k-points): 2.1 min on 16 vCPUs (Intel Xeon).", "r²SCAN single point with independent-particle optics, 2 runs (24 atoms, 60 k-points): 15 s (1 k-point for the optics, 64 empty bands) and 3.8 min (89 empty bands) on 16 vCPUs.", "Together these used 98 vCPU-minutes."]}}